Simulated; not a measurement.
{"formula": "LiPb2CeSe4", "space_group": "P2/m", "property": "relaxed structure and formation energy", "method": {"name": "r²SCAN+rVV10", "program": "dft"}, "notes": ["A learned potential took the relaxation's first steps, and DFT finished it. No distortion of lower symmetry was looked for, except any that an order of spins or orbitals brings, so the crystal may be unstable against one.", "Without spin–orbit coupling, which lowers free atoms of Tl, Pb, Bi and Po, the cohesive energy is too high.", "A label such as Pb1 counts that element's sites, in the structure's order.", "The formation energy is relative to bcc Li, fcc Pb, fcc Ce and trigonal Se.", "r²SCAN leaves the 4f electron of trivalent Ce at the Fermi level, which can make an insulator a metal. A partly filled 4f shell has several states in r²SCAN, and a calculation can end in one that is up to 0.1 eV per atom above the lowest.", "r²SCAN+rVV10 can choose the wrong magnetic order, or give one to a crystal that really has none.", "The moment on Ce is the spin alone, without the orbital moment, which opposes the spin and is usually larger."], "caution": "Some of these results are doubtful; see the notes after them.", "values": {"formation_energy_eV_per_atom": -1.255, "cohesive_energy_eV_per_atom": 4.13, "band_gap_eV": 0.92, "gap_is_direct": true, "least_direct_gap_eV": 0.92, "density_g_per_cm3": 6.68, "volume_Å3_per_atom": 27.25, "magnetic_order": "antiferromagnetic", "kind_of_order_is_decided_in_this_method": false, "net_moment_μB_per_formula_unit": 0.0, "dimensions_of_bonding": 3, "is_polar": false, "nearest_neighbours_Å": {"Li–Se": 2.88, "Ce–Se": 2.93, "Pb–Se": 3.04}, "neighbours": {"Li": "6 Se (2 at 2.88 and 4 at 2.96 Å) [LiSe₆ octahedron]", "Pb1": "6 Se (2 at 3.04 and 4 at 3.07 Å) [PbSe₆ octahedron, angles 85 to 95°]", "Pb2": "6 Se at 3.09 Å [PbSe₆ octahedron, angles 87 to 93°]", "Ce": "6 Se (2 at 2.93 and 4 at 2.98 Å) [CeSe₆ octahedron]", "Se1": "1 Li at 2.88 Å, 2 Ce at 2.98 Å and 3 Pb (2 at 3.07 and 1 at 3.09 Å)", "Se2": "1 Ce at 2.93 Å, 2 Li at 2.96 Å and 3 Pb (1 at 3.04 and 2 at 3.09 Å)"}}, "structure": {"cell": {"a": 7.219, "b": 4.277, "c": 7.459, "beta": 108.84}, "sites": [["Li", "1a", 0, 0, 0], ["Pb", "1f", 0, 0.5, 0.5], ["Pb", "1g", 0.5, 0, 0.5], ["Ce", "1e", 0.5, 0.5, 0], ["Se", "2m", 0.2487, 0, 0.7658], ["Se", "2n", 0.2436, 0.5, 0.2345]], "relaxed_in": "r²SCAN+rVV10", "before_relaxation": {"source": "a calculated one from the Alexandria database", "space_group": "P2/m", "cell": {"a": 7.28, "b": 4.306, "c": 7.508, "beta": 108.75}, "sites": [["Li", "1a", 0, 0, 0], ["Pb", "1f", 0, 0.5, 0.5], ["Pb", "1g", 0.5, 0, 0.5], ["Ce", "1e", 0.5, 0.5, 0], ["Se", "2m", 0.2507, 0, 0.7684], ["Se", "2n", 0.2441, 0.5, 0.2325]]}}, "notes_on_the_results": {"notes": ["The lowest orders that were compared lie within 1 meV per magnetic atom of each other, so in this method the crystal would order only below about 10 K, if at all, unless other pairs of spins couple more strongly.", "Through its 6 Se, Li shares edges with 2 Li, 6 Pb and 4 Ce, and corners with 6 Pb. Through its 6 Se, Pb1 shares edges with 4 Li, 6 Pb and 2 Ce, and corners with 6 Ce. Through its 6 Se, Pb2 shares edges with 2 Li, 6 Pb and 4 Ce, and corners with 6 Li. Through its 6 Se, Ce shares edges with 4 Li, 6 Pb and 2 Ce, and corners with 6 Pb.", "No energy above the hull was calculated in this method.", "The magnetic order is undecided, since the lowest states are too close to rank with confidence.", "The gap depends on the order: in r²SCAN+rVV10 and on the same k-points, another state, with a net moment of 1.0 μB per formula unit, has a gap that is 0.09 eV narrower.", "Its gap is called direct or indirect in the zone of the magnetic cell, which is twice as large as the crystal's primitive cell and folds its bands. The calculation leaves out spin–orbit coupling, which may narrow or close its gap. In our tests on 186 insulators with lead, it took 0.3 eV off the gap in the median, and up to 1.4.", "Beside the open 4f shell of trivalent Ce, the gap in r²SCAN+rVV10 usually opens at the 4f levels, and one of this size was typically a third of HSE06's in our tests.", "The f electrons can settle in several states here, and a plain start needn't reach the lowest. So after a first relaxation and search of the magnetic orders, the DFT code searched for it, on coarse settings and with no symmetry imposed. The r²SCAN+rVV10 structure and order were then found again, starting from that search's orbitals. A lower state may still exist, as in a larger cell. Each search of the orbitals was also tried with a negligible U, of 10⁻⁶ eV, which can change where it ends. The crystal isn't compared with competing phases, since their orbitals weren't searched in that way. The ground state wasn't run with spin–orbit coupling, since such a run can't be started from chosen orbitals here."], "on_the_method": {"known_error": "On compounds with a large volume per atom in our tests, it missed measured formation enthalpies by 0.06 eV per atom and volumes by 1.7% on average. Its competing phases and elements may have used any of our builds. Put on one zero, their energies agreed within 0.13 meV per atom in nine of ten, but about one magnetic run in fifty ended in another state."}}, "run_times": {"relaxation_and_ground_state": ["The learned potential PET-MAD, first guess at the structure, which DFT may not use (8 atoms): 8 s on 4 vCPUs (Intel Xeon).", "r²SCAN+rVV10 single point, 28 runs: from 36 s (8 atoms, 96 k-points, light settings) to 7.5 min (8 atoms, 256 k-points, spin-polarised) on 4 vCPUs (Intel Xeon), summing to 62 min.", "r²SCAN+rVV10 single point, 17 runs (spin-polarised): from 24 s (16 atoms, 48 k-points, light settings) to 8.3 min (32 atoms, 50 k-points) on 16 vCPUs (Intel Xeon), summing to 32 min.", "r²SCAN+rVV10 relaxation (8 atoms, 96 k-points, spin-polarised, 5 steps): 2.2 min on 16 vCPUs (Intel Xeon).", "r²SCAN+rVV10 relaxation (8 atoms, 96 k-points, spin-polarised, 4 steps): 8.4 min on 4 vCPUs (Intel Xeon).", "r²SCAN+rVV10 single point (8 atoms, 96 k-points, light settings): 9 s on 4 vCPUs (Intel Xeon).", "r²SCAN+rVV10 search for the lowest filling of the orbitals, 6 runs (spin-polarised, light settings): from 18 s (8 atoms, 12 k-points) to 8.4 min (16 atoms, 6 k-points) on 4 vCPUs (Intel Xeon), summing to 20 min.", "r²SCAN+rVV10 single point with band energies (16 atoms, 105 k-points, bands at 105 k-points, spin-polarised): 2.4 min on 16 vCPUs (Intel Xeon).", "r²SCAN+rVV10 single point with band energies, 2 runs (16 atoms, 105 k-points, spin-polarised): 8.3 min (bands at 30 k-points) and 8.9 min (bands at 32 k-points) on 4 vCPUs (Intel Xeon).", "Together these used 17 vCPU-hours."]}}